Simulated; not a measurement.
{"formula": "YNi2Al", "space_group": "Pmma", "property": "Bader charges", "method": {"name": "r²SCAN, with Bader's analysis of the density", "program": "our DFT code", "known_error": "In our tests on over 100 crystals, our DFT code's and VASP's mean charges of an element differed by 0.01 e in the median, and by about 0.3 e at most, in perchlorates, where our DFT code's match a calculation with all the electrons."}, "notes": ["Sites are numbered by element in the order of the structure's list, and are given only where an element's atoms differ by 0.05 e or more.", "A Bader charge is not an oxidation state: in a salt it's usually smaller, and in an alloy it also counts how the atoms share the space.", "Our own script averages the atoms' charges, and gives any maximum of the density on a bond between two like atoms of a non-metal or metalloid to those atoms.", "Electrons between the atoms, as in an electride, count as an atom's unless the density has a maximum there."], "caution": "The crystal's structure or ground state is in some doubt; see the notes after the results.", "structure": {"cell": {"a": 5.013, "b": 3.968, "c": 6.535}, "sites": [["Y", "2e", 0.25, 0, 0.2901], ["Ni", "2b", 0, 0.5, 0], ["Ni", "2e", 0.25, 0, 0.8722], ["Al", "2f", 0.25, 0.5, 0.6678]], "relaxed_in": "r²SCAN", "starting_structure": "a calculated one from the Alexandria database"}, "values": {"mean_charges_e": {"Y": 1.59, "Ni": -1.03, "Al": 0.48}, "charges_of_unlike_sites_e": {"Ni1": -0.73, "Ni2": -1.34}, "mean_basin_volumes_Å3": {"Y": 15.5, "Ni": 16.4, "Al": 16.8}}, "ground_state": {"method": "r²SCAN", "program": "our DFT code", "energy_above_hull_meV_per_atom": 43, "magnetic_order": "none"}, "notes_on_the_results": {"notes": ["The remaining notes are on the crystal's structure and ground state.", "Another structure of this formula, one built by analogy with a form of YPd₂Al, in space group P6_3/mmc, lies 37 meV per atom below the crystal."]}, "run_times": {"this_property": ["Our DFT code, r²SCAN single point with Bader charges (8 atoms, 672 k-points): 44 s on 4 vCPUs (Intel Xeon)."]}}